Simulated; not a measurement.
{"formula": "LiRh", "space_group": "P-6m2", "property": "relaxed structure and formation energy", "method": {"name": "r²SCAN", "program": "dft", "known_error": "On alloys and other crystals with few anions or none in our tests, it missed measured formation enthalpies by 0.05 eV per atom and volumes by 1.5% on average. Its competing phases and elements may have used one too. Put on one zero, their energies agreed within 0.13 meV per atom in nine of ten, but about one magnetic run in fifty ended in another state."}, "notes": ["A learned potential took the relaxation's first steps, and DFT finished it. No distortion of lower symmetry was looked for, except any that an order of spins or orbitals brings, so the crystal may be unstable against one.", "The hull is built from a list of measured and predicted phases of these elements, in the same method. Most of those were relaxed by a learned potential and then loosely by DFT, which in a few left the potential's cell as it was.", "In our tests the cohesive energies of 22 transition metals missed by 0.4 eV per atom on average, and a compound carries its elements' errors in proportion.", "The states at the Fermi level are averaged over about 0.1 eV.", "The formation energy is relative to bcc Li and fcc Rh.", "Our list of phases has no other structure of this formula, so none was compared.", "The calculation leaves out spin–orbit coupling, which is strong on Rh, and can change or remove the moments, and with them the order and any gap."], "caution": "Some of these results are doubtful; see the notes after them.", "structure": {"cell": {"a": 2.646, "c": 4.328}, "sites": [["Li", "1a", 0, 0, 0], ["Rh", "1d", "1/3", "2/3", 0.5]], "relaxed_in": "r²SCAN", "before_relaxation": {"source": "a calculated one from the Materials Project", "space_group": "P-6m2", "cell": {"a": 2.652, "c": 4.327}, "sites": [["Li", "1a", 0, 0, 0], ["Rh", "1d", "1/3", "2/3", 0.5]]}}, "values": {"formation_energy_eV_per_atom": -0.173, "energy_above_hull_meV_per_atom": 0, "cohesive_energy_eV_per_atom": 3.68, "band_gap_eV": 0.0, "states_at_fermi_level_per_eV_per_atom": 0.54, "unenhanced_sommerfeld_coefficient_mJ_per_K2_per_mol_of_atoms": 1.26, "density_g_per_cm3": 6.95, "volume_Å3_per_atom": 13.12, "magnetic_order": "antiferromagnetic", "kind_of_order_is_decided_in_this_method": false, "net_moment_μB_per_formula_unit": 0.0, "dimensions_of_bonding": 3, "is_polar": false, "nearest_neighbours_Å": {"Li–Li": 2.65, "Rh–Rh": 2.65}, "neighbours": {"Li": "6 Li at 2.65 Å and 6 Rh at 2.65 Å [anticuboctahedron]", "Rh": "6 Rh at 2.65 Å and 6 Li at 2.65 Å [anticuboctahedron]"}, "lowest_mixture_of_other_formulas": [{"formula": "Li3Rh2", "space_group": "P4_132", "share_of_atoms": 0.714, "formation_energy_eV_per_atom": -0.186, "structure_is_from": "our own calculations"}, {"formula": "LiRh3", "space_group": "Imm2", "share_of_atoms": 0.286, "formation_energy_eV_per_atom": -0.138, "structure_is_from": "the Materials Project"}], "energy_above_that_mixture_meV_per_atom": -1}, "measured": ["The measured Sommerfeld coefficient is 7.2 mJ/K² per mole of formula units, at low temperatures, from the specific heat, on single crystals (Jesche and Canfield, arXiv:1402.6004, 2014).", "Measured: Sommerfeld coefficient 3.6 mJ/(K² mol of atoms) (at low temperatures, from the specific heat, on single crystals)."], "notes_on_the_results": {"notes": ["The relaxed crystal is itself among the listed phases, one from the Materials Project, and the Materials Project or the COD lists a sample in its space group.", "The magnetic order is undecided, since the lowest states are too close to rank with confidence. DFT often gives a metal weak moments that the real one lacks, so this one's may not be real."]}, "run_times": {"relaxation_and_ground_state": ["r²SCAN single point, 8 runs: from 6 s (2 atoms, 3,564 k-points, light settings) to 32 s (4 atoms, 1,944 k-points, spin-polarised, light settings) on 4 vCPUs, summing to 98 s.", "r²SCAN relaxation (2 atoms, 4,332 k-points, spin-polarised, 6 steps): 18 s on 4 vCPUs (AMD EPYC).", "r²SCAN relaxation, 3 runs (spin-polarised): from 11 s (2 atoms, 9,375 k-points, 5 steps) to 13 s (4 atoms, 5,000 k-points, 4 steps) on 16 vCPUs (AMD EPYC), summing to 36 s.", "r²SCAN single point with band energies (4 atoms, 5,000 k-points, bands at 345 k-points, spin-polarised): 11 s on 16 vCPUs (AMD EPYC).", "Together these used 20 vCPU-minutes."]}}